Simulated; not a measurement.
{"formula": "LaY2In2", "space_group": "Cmcm", "property": "optical response and colour of a metal", "method": {"name": "r²SCAN", "program": "dft", "known_error": "In our tests on 21 metals, its reflectance near 633 nm missed the measured one by 4 percentage points in the median, but by 19 to 28 in copper, TiN and AuAl₂, and in an earlier test by 38 in VN."}, "notes": ["The spectrum is that of independent particles, without local fields or spin–orbit coupling. The free electrons' damping isn't calculated, but taken as 0.1 eV. The transitions between bands are smeared by 0.1 eV, and their lifetimes, which would smooth peaks and dips, are left out.", "A reflectance is a flat surface's at normal incidence, and the colour is that of its mirror reflection in daylight. They and ε are means over polarisations. The film is free-standing and has that mean ε, and the sunlight is AM1.5G. The sphere is far smaller than the wavelength, and a value for a range is a mean over photon energy.", "r²SCAN misplaces the f levels of La, so the transitions from or to them are unreliable.", "The lowest plasmon is taken as the first energy at which ε₁ rises through zero with an ε₂ under 2, or under 5 if that zero is sharp. The strongest peak of energy loss can lie far higher. Over 8 eV ε₁ often grazes zero, so the plasmon can be many eV wide, and another zero could have counted. Its energy hasn't been tested against measurement."], "structure": {"cell": {"a": 3.855, "b": 28.154, "c": 5.474}, "sites": [["La", "4c", 0, 0.1441, 0.25], ["Y", "4c", 0, 0.7631, 0.25], ["Y", "4c", 0, 0.9488, 0.25], ["In", "4c", 0, 0.3531, 0.25], ["In", "4c", 0, 0.5428, 0.25]], "relaxed_in": "r²SCAN", "starting_structure": "a calculated one from the Alexandria database"}, "values": {"unscreened_plasma_energy_of_free_electrons_eV": 2.43, "least_unscreened_plasma_energy_over_polarisations_eV": 1.27, "polarisation_of_plasmon_and_onset": "along c", "lowest_plasmon_eV": 11.82, "interband_onset_eV": null, "reflectance_percent": {"450 nm": 57, "550 nm": 57, "633 nm": 61, "650 nm": 61}, "permittivity_at_633_nm": {"ε1": -5.2, "ε2": 23}, "interband_ε2": {"0.5 eV": 41, "0.75 eV": 29, "1 eV": 40, "1.25 eV": 38, "1.5 eV": 34, "2 eV": 22, "3 eV": 11, "5 eV": 5.1}, "plasmonic_quality_−ε1/ε2_at_633_nm": 0.22, "colour_CIELAB": {"L*": 81, "a*": 1, "b*": 1, "C*": 1}, "sunlight_absorbed_by_an_opaque_piece_percent": 40, "daylight_through_a_10_nm_film_percent": 22, "width_of_hyperbolic_range_eV": 0.0, "absorption_of_a_small_sphere_in_water_um2_per_um3": {"400 to 700 nm": 16, "700 to 1350 nm": 4.1}, "mean_interband_ε2_from_800_to_2500_nm": 35}, "ground_state": {"method": "r²SCAN", "program": "dft", "energy_above_hull_meV_per_atom": 108, "magnetic_order": "none"}, "notes_on_the_results": {"notes": ["The free electrons' plasma energy is 2.43 eV (2.8 along a, 1.3 along b and 2.9 along c). The plasmon is given for light polarised along c, where the crystal conducts best. That polarisation's ε₁ first rises through zero at 0.67 eV, but with an ε₂ of 31 that is too damped to count as a plasmon. The lowest zero that is sharp, or has little loss, is the plasmon at 11.82 eV.", "Up to 8 eV, the mean ε₂ of the transitions between bands has a local peak of 40 at 1.1 eV. For light polarised along c, the ε₂ of the transitions between bands is already over 1 at 0.3 eV, the lowest energy that is looked at, so no onset is given. A clear window, in which it stays under 1 just above the plasmon, is looked for only where the plasmon lies under 5 eV.", "At 633 nm, depending on the polarisation, it reflects 61% along a, 63% along b and 58% along c, a contrast of 4 points by the unrounded values.", "The absorption of a small sphere of it in water has no strong, clear peak between 0.5 and 5 eV, but rises to 93 μm² per μm³ by 5 eV. The sphere's plasmon needs ε₁ near −3.5 and a small ε₂.", "From 0.3 eV, the lowest energy that is looked at, to 0.66 eV, ε₁ is negative for one polarisation and positive for another, and that is the widest of several such stretches. But to count as hyperbolic it has to be larger in size than ε₂ in both, and no such range is 0.05 eV wide. Within that stretch it comes nearest at 0.30 eV, where ε is −39 + 84i along a, 31 + 63i along b and −33 + 115i along c."]}, "run_times": {"this_property": ["r²SCAN single point with independent-particle optics (10 atoms, 336 k-points, 168-point k-mesh for the optics, 185 bands, k·p interpolation between the k-points): 5.2 min on 4 vCPUs (Intel Xeon)."]}}